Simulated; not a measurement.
{"material": "Si₀.₄₃₇₅Ge₀.₅₆₂₅/Ge on Si₀.₂₅Ge₀.₇₅(001)", "family": "junctions of silicon, germanium and tin", "design": {"substrate": "Si0.25Ge0.75", "face": "001", "first": "Si0.4375Ge0.5625", "second": "Ge"}, "junction": "Si₀.₄₃₇₅Ge₀.₅₆₂₅/Ge on Si₀.₂₅Ge₀.₇₅(001)", "substrate": "Si0.25Ge0.75", "face": "001", "method": "VASP. Each layer is strained to the substrate's lattice and relaxed in r²SCAN+rVV10. Its band edges are HSE06's, plus the shift that spin–orbit coupling gives the valence edge in r²SCAN. A superlattice of the two, relaxed in r²SCAN, lines them up. An alloy's conduction edge is the centre of its lowest unfolded valley. Its valence edge comes from the centre of its cell's three top levels, split again by the standard three-band formula, with its parents' calculated splitting under this strain and the cell's own strength of spin–orbit coupling.", "check_against_measurements": {"summary": "Against 19 measured junctions on (001), the barrier for holes missed by 0.10 eV on average, which passed narrowly. Most were measured by only one laboratory each, 17 have pure silicon as one side, and only three differ in tin, by up to 10%. The four barriers for electrons all join silicon to alloys with at most 35% germanium, so those in germanium-rich or tin alloys are unchecked, as are junctions of germanium with its tin alloys, the (110) face and the gaps.", "properties": {"barrier for holes": {"bar": "met", "least_change_taken_as_resolved": "0.2 eV"}, "barrier for electrons": {"bar": "missed, with only four measured junctions against the six needed, though those were 0.05 eV off on average", "least_change_taken_as_resolved": "0.2 eV"}}}, "limits": "The atoms are at rest and the interfaces abrupt. Each layer is taken as coherent and uniform, whether or not it could be grown so. This method's gaps are mostly too small, by up to about 0.3 eV in cubic III–V compounds, 0.5 in cubic II–VI ones and 0.9 in ZnO, so it can close a narrow gap that is really open. Against the centre of the top levels in cells of 256 atoms, in r²SCAN without spin–orbit coupling, an alloy's valence edge was mostly within 0.04 eV, but up to 0.12 too low in alloys of very unlike anions, whose highest, partly localised level lay up to 0.18 above it. The small cell also mixes the valleys, so the conduction edge can lie 0.3 eV above the cell's lowest level, and is then uncertain by about 0.1.", "definition": "A barrier is the step in energy that a carrier meets in passing from the first layer into the second, as the mean of the superlattice's two interfaces. For electrons it is the second layer's conduction edge less the first's, and for holes the first layer's valence edge less the second's.", "barriers_eV": {"HSE06": {"electrons": 0.228, "holes": -0.321}, "HSE06 with spin–orbit coupling": {"electrons": 0.228, "holes": -0.378}}, "alignment_as_calculated": "of type II, with electrons in the first layer and holes in the second, whose edges lie 0.48 eV apart", "first_layer": {"material": "Si0.4375Ge0.5625", "cell": "one special quasirandom structure of 32 atoms", "unstrained_a_by_Vegards_law_A": 5.555, "mean_strain_in_plane_percent": 0.74, "strain_along_growth_axis_percent": -0.79, "mean_tensile_stress_in_plane_GPa": 1.4, "mean_bond_lengths_A": {"Ge–Ge": 2.447, "Si–Ge": 2.406, "Si–Si": 2.367}, "band_gap_eV": {"HSE06": 0.894, "HSE06 with spin–orbit coupling": 0.855}, "HSE06_valleys_above_conduction_edge_eV": {"Δ": [0.17, 0.16, 0.0], "X": [0.29, 0.29, 0.13], "L": [0.39, 0.41, 0.41, 0.39], "Γ": [1.25]}, "splitting_of_top_two_valence_bands_from_its_parents_under_this_strain_eV": 0.073, "small_cells_own_highest_level_above_the_valence_edge_eV": -0.004, "structure_before_relaxing": {"cell_A": [[7.914, 0.0, 0.0], [0.0, 7.914, 0.0], [0.0, 0.0, 11.033]], "symbols": ["Si", "Ge", "Ge", "Si", "Si", "Si", "Ge", "Si", "Ge", "Ge", "Si", "Si", "Ge", "Ge", "Si", "Ge", "Ge", "Si", "Ge", "Si", "Ge", "Si", "Ge", "Ge", "Ge", "Ge", "Si", "Ge", "Ge", "Si", "Si", "Ge"], "positions_A": [[0.0, 0.0, 0.69], [1.978, 0.0, 2.069], [1.978, 1.978, 3.448], [0.0, 1.978, 4.827], [0.0, 0.0, 6.206], [1.978, 0.0, 7.586], [1.978, 1.978, 8.965], [0.0, 1.978, 10.344], [0.0, 3.957, 0.69], [1.978, 3.957, 2.069], [1.978, 5.935, 3.448], [0.0, 5.935, 4.827], [0.0, 3.957, 6.206], [1.978, 3.957, 7.586], [1.978, 5.935, 8.965], [0.0, 5.935, 10.344], [3.957, 0.0, 0.69], [5.935, 0.0, 2.069], [5.935, 1.978, 3.448], [3.957, 1.978, 4.827], [3.957, 0.0, 6.206], [5.935, 0.0, 7.586], [5.935, 1.978, 8.965], [3.957, 1.978, 10.344], [3.957, 3.957, 0.69], [5.935, 3.957, 2.069], [5.935, 5.935, 3.448], [3.957, 5.935, 4.827], [3.957, 3.957, 6.206], [5.935, 3.957, 7.586], [5.935, 5.935, 8.965], [3.957, 5.935, 10.344]]}, "structure_after_relaxing": {"cell_A": [[7.914, 0.0, 0.0], [0.0, 7.914, 0.0], [0.0, 0.0, 11.022]], "symbols": ["Si", "Ge", "Ge", "Si", "Si", "Si", "Ge", "Si", "Ge", "Ge", "Si", "Si", "Ge", "Ge", "Si", "Ge", "Ge", "Si", "Ge", "Si", "Ge", "Si", "Ge", "Ge", "Ge", "Ge", "Si", "Ge", "Ge", "Si", "Si", "Ge"], "positions_A": [[-0.029, 0.013, 0.689], [1.944, -0.023, 2.072], [1.971, 1.969, 3.502], [-0.008, 1.947, 4.866], [-0.001, -0.014, 6.2], [1.946, -0.022, 7.561], [1.94, 1.939, 8.959], [-0.009, 1.945, 10.356], [-0.0, 3.941, 0.661], [1.965, 3.98, 2.101], [1.942, 5.945, 3.469], [-0.007, 5.969, 4.811], [-0.031, 3.972, 6.171], [1.965, 3.979, 7.589], [1.968, 5.973, 8.928], [-0.009, 5.97, 10.3], [3.988, -0.017, 0.717], [5.97, -0.022, 2.071], [5.944, 1.94, 3.472], [3.966, 1.965, 4.841], [3.957, 0.015, 6.229], [5.967, -0.023, 7.56], [5.975, 1.97, 8.929], [3.966, 1.966, 10.329], [3.957, 3.975, 0.688], [5.949, 3.98, 2.099], [5.974, 5.973, 3.442], [3.965, 5.949, 4.783], [3.987, 3.942, 6.2], [5.949, 3.978, 7.586], [5.945, 5.943, 8.9], [3.964, 5.95, 10.268]]}}, "second_layer": {"material": "Ge", "cell": "four atoms", "unstrained_a_by_Vegards_law_A": 5.65, "mean_strain_in_plane_percent": -0.96, "strain_along_growth_axis_percent": 0.76, "mean_tensile_stress_in_plane_GPa": -1.5, "mean_bond_lengths_A": {"Ge–Ge": 2.437}, "band_gap_eV": {"HSE06": 0.8, "HSE06 with spin–orbit coupling": 0.704}, "HSE06_valleys_above_conduction_edge_eV": {"L": [0.0, 0.0, 0.0, 0.0], "Δ": [0.13, 0.13, 0.3], "Γ": [0.17], "X": [0.34, 0.34, 0.48]}, "r2SCAN_splitting_of_top_two_valence_bands_eV": 0.078, "structure_before_relaxing": {"cell_A": [[3.957, 0.0, 0.0], [0.0, 3.957, 0.0], [0.0, 0.0, 5.701]], "symbols": ["Ge", "Ge", "Ge", "Ge"], "positions_A": [[0.0, 0.0, 0.713], [1.978, 0.0, 2.138], [1.978, 1.978, 3.563], [0.0, 1.978, 4.989]]}, "structure_after_relaxing": {"cell_A": [[3.957, 0.0, 0.0], [0.0, 3.957, 0.0], [0.0, 0.0, 5.693]], "symbols": ["Ge", "Ge", "Ge", "Ge"], "positions_A": [[0.0, -0.0, 0.712], [1.978, 0.0, 2.135], [1.978, 1.978, 3.558], [-0.0, 1.978, 4.981]]}}, "superlattice_before_relaxing": {"cell_A": [[7.914, 0.0, 0.0], [0.0, 7.914, 0.0], [0.0, 0.0, 33.611]], "symbols": ["Si", "Ge", "Ge", "Si", "Si", "Si", "Ge", "Si", "Ge", "Ge", "Si", "Si", "Ge", "Ge", "Si", "Ge", "Ge", "Si", "Ge", "Si", "Ge", "Si", "Ge", "Ge", "Ge", "Ge", "Si", "Ge", "Ge", "Si", "Si", "Ge", "Si", "Ge", "Ge", "Si", "Ge", "Ge", "Si", "Si", "Ge", "Si", "Ge", "Si", "Ge", "Ge", "Si", "Ge", "Ge", "Ge", "Ge", "Ge", "Ge", "Ge", "Ge", "Ge", "Ge", "Ge", "Ge", "Ge", "Ge", "Ge", "Ge", "Ge", "Ge", "Ge", "Ge", "Ge", "Ge", "Ge", "Ge", "Ge", "Ge", "Ge", "Ge", "Ge", "Ge", "Ge", "Ge", "Ge", "Ge", "Ge", "Ge", "Ge", "Ge", "Ge", "Ge", "Ge", "Ge", "Ge", "Ge", "Ge", "Ge", "Ge", "Ge", "Ge"], "positions_A": [[7.885, 0.013, 0.689], [1.944, 7.891, 2.072], [1.971, 1.969, 3.502], [7.906, 1.947, 4.866], [7.913, 7.9, 6.2], [1.946, 7.892, 7.561], [1.94, 1.939, 8.959], [7.905, 1.945, 10.356], [7.914, 3.941, 0.661], [1.965, 3.98, 2.101], [1.942, 5.945, 3.469], [7.907, 5.969, 4.811], [7.883, 3.972, 6.171], [1.965, 3.979, 7.589], [1.968, 5.973, 8.928], [7.905, 5.97, 10.3], [3.988, 7.897, 0.717], [5.97, 7.892, 2.071], [5.944, 1.94, 3.472], [3.966, 1.965, 4.841], [3.957, 0.015, 6.229], [5.967, 7.891, 7.56], [5.975, 1.97, 8.929], [3.966, 1.966, 10.329], [3.957, 3.975, 0.688], [5.949, 3.98, 2.099], [5.974, 5.973, 3.442], [3.965, 5.949, 4.783], [3.987, 3.942, 6.2], [5.949, 3.978, 7.586], [5.945, 5.943, 8.9], [3.964, 5.95, 10.268], [7.885, 0.013, 11.711], [1.944, 7.891, 13.094], [1.971, 1.969, 14.524], [7.906, 1.947, 15.888], [7.914, 3.941, 11.683], [1.965, 3.98, 13.123], [1.942, 5.945, 14.491], [7.907, 5.969, 15.833], [3.988, 7.897, 11.739], [5.97, 7.892, 13.093], [5.944, 1.94, 14.494], [3.966, 1.965, 15.863], [3.957, 3.975, 11.71], [5.949, 3.98, 13.121], [5.974, 5.973, 14.464], [3.965, 5.949, 15.805], [0.0, 0.0, 17.245], [1.978, 0.0, 18.668], [1.978, 1.978, 20.091], [0.0, 1.978, 21.514], [0.0, 0.0, 22.937], [1.978, 0.0, 24.361], [1.978, 1.978, 25.784], [0.0, 1.978, 27.207], [0.0, 0.0, 28.63], [1.978, 0.0, 30.053], [1.978, 1.978, 31.477], [0.0, 1.978, 32.9], [0.0, 3.957, 17.245], [1.978, 3.957, 18.668], [1.978, 5.935, 20.091], [0.0, 5.935, 21.514], [0.0, 3.957, 22.937], [1.978, 3.957, 24.361], [1.978, 5.935, 25.784], [0.0, 5.935, 27.207], [0.0, 3.957, 28.63], [1.978, 3.957, 30.053], [1.978, 5.935, 31.477], [0.0, 5.935, 32.9], [3.957, 0.0, 17.245], [5.935, 0.0, 18.668], [5.935, 1.978, 20.091], [3.957, 1.978, 21.514], [3.957, 0.0, 22.937], [5.935, 0.0, 24.361], [5.935, 1.978, 25.784], [3.957, 1.978, 27.207], [3.957, 0.0, 28.63], [5.935, 0.0, 30.053], [5.935, 1.978, 31.477], [3.957, 1.978, 32.9], [3.957, 3.957, 17.245], [5.935, 3.957, 18.668], [5.935, 5.935, 20.091], [3.957, 5.935, 21.514], [3.957, 3.957, 22.937], [5.935, 3.957, 24.361], [5.935, 5.935, 25.784], [3.957, 5.935, 27.207], [3.957, 3.957, 28.63], [5.935, 3.957, 30.053], [5.935, 5.935, 31.477], [3.957, 5.935, 32.9]]}, "superlattice_after_relaxing": {"cell_A": [[7.914, 0.0, 0.0], [0.0, 7.914, 0.0], [0.0, 0.0, 33.611]], "symbols": ["Si", "Ge", "Ge", "Si", "Si", "Si", "Ge", "Si", "Ge", "Ge", "Si", "Si", "Ge", "Ge", "Si", "Ge", "Ge", "Si", "Ge", "Si", "Ge", "Si", "Ge", "Ge", "Ge", "Ge", "Si", "Ge", "Ge", "Si", "Si", "Ge", "Si", "Ge", "Ge", "Si", "Ge", "Ge", "Si", "Si", "Ge", "Si", "Ge", "Si", "Ge", "Ge", "Si", "Ge", "Ge", "Ge", "Ge", "Ge", "Ge", "Ge", "Ge", "Ge", "Ge", "Ge", "Ge", "Ge", "Ge", "Ge", "Ge", "Ge", "Ge", "Ge", "Ge", "Ge", "Ge", "Ge", "Ge", "Ge", "Ge", "Ge", "Ge", "Ge", "Ge", "Ge", "Ge", "Ge", "Ge", "Ge", "Ge", "Ge", "Ge", "Ge", "Ge", "Ge", "Ge", "Ge", "Ge", "Ge", "Ge", "Ge", "Ge", "Ge"], "positions_A": [[7.89, -0.003, 0.701], [1.947, 7.892, 2.082], [1.97, 1.967, 3.515], [7.906, 1.945, 4.877], [7.913, 7.899, 6.206], [1.945, 7.892, 7.566], [1.939, 1.938, 8.964], [7.904, 1.944, 10.361], [7.913, 3.956, 0.682], [1.966, 3.977, 2.117], [1.946, 5.945, 3.48], [7.907, 5.972, 4.815], [7.883, 3.973, 6.176], [1.965, 3.98, 7.594], [1.968, 5.974, 8.931], [7.904, 5.971, 10.302], [3.983, 7.904, 0.712], [5.967, 7.893, 2.072], [5.946, 1.936, 3.483], [3.967, 1.964, 4.85], [3.957, 0.016, 6.238], [5.969, 7.891, 7.564], [5.976, 1.969, 8.932], [3.967, 1.964, 10.334], [3.957, 3.965, 0.704], [5.947, 3.978, 2.115], [5.97, 5.976, 3.449], [3.966, 5.951, 4.794], [3.989, 3.942, 6.207], [5.949, 3.979, 7.591], [5.945, 5.944, 8.902], [3.965, 5.954, 10.269], [7.882, 0.013, 11.717], [1.942, 7.89, 13.098], [1.974, 1.974, 14.518], [7.91, 1.977, 15.876], [7.913, 3.942, 11.685], [1.97, 3.983, 13.118], [1.943, 5.942, 14.494], [7.911, 5.941, 15.836], [3.991, 7.896, 11.748], [5.972, 7.891, 13.109], [5.941, 1.95, 14.498], [3.962, 1.97, 15.867], [3.957, 3.978, 11.704], [5.944, 3.984, 13.117], [5.974, 5.965, 14.475], [3.962, 5.949, 15.814], [0.0, -0.006, 17.228], [1.974, -0.001, 18.663], [1.974, 1.983, 20.078], [0.001, 1.981, 21.509], [0.0, -0.001, 22.93], [1.979, -0.001, 24.355], [1.979, 1.979, 25.777], [0.0, 1.978, 27.2], [-0.001, 0.001, 28.623], [1.979, 0.001, 30.045], [1.976, 1.967, 31.485], [-0.005, 1.944, 32.911], [-0.006, 3.966, 17.218], [1.977, 3.96, 18.647], [1.979, 5.932, 20.08], [0.001, 5.934, 21.506], [-0.0, 3.958, 22.932], [1.979, 3.957, 24.354], [1.979, 5.934, 25.779], [0.0, 5.933, 27.203], [0.002, 3.954, 28.628], [1.972, 3.954, 30.066], [1.973, 5.945, 31.477], [-0.005, 5.967, 32.906], [3.957, 0.02, 17.248], [5.94, -0.001, 18.664], [5.94, 1.981, 20.082], [3.956, 1.98, 21.5], [3.956, 0.001, 22.928], [5.934, -0.001, 24.355], [5.934, 1.979, 25.778], [3.955, 1.981, 27.204], [3.956, -0.0, 28.622], [5.933, 0.001, 30.044], [5.936, 1.973, 31.476], [3.96, 1.975, 32.904], [3.964, 3.942, 17.226], [5.938, 3.96, 18.658], [5.935, 5.935, 20.084], [3.956, 5.934, 21.506], [3.957, 3.956, 22.929], [5.934, 3.957, 24.354], [5.934, 5.933, 25.78], [3.955, 5.931, 27.206], [3.953, 3.955, 28.638], [5.941, 3.953, 30.054], [5.94, 5.938, 31.467], [3.96, 5.938, 32.885]]}, "run_times": ["r²SCAN+rVV10 relaxation of a strained layer in VASP, 2 runs (4 to 32 atoms): 183 to 1,179 s each on 16 vCPUs (AMD EPYC, Intel Xeon).", "r²SCAN and HSE06 levels of a strained layer in VASP, 2 runs (4 to 32 atoms): 183 to 2,235 s each on 16 vCPUs (AMD EPYC, Intel Xeon).", "r²SCAN levels of a strained layer, without and with spin–orbit coupling, in VASP, 2 runs (4 to 32 atoms): 90 to 558 s each on 16 vCPUs (AMD EPYC, Intel Xeon).", "r²SCAN relaxation of the superlattice in VASP (96 atoms): 1,062 s on 60 vCPUs (AMD EPYC)."]}